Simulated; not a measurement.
{"formula": "CsYMo2O8", "space_group": "P2/c", "property": "large polarons", "method": {"name": "r²SCAN, by Fröhlich's model and Feynman's solution of it, from the band masses, the Born charges and the vibrations at Γ", "program": "dft", "known_error": "In our tests on six simple semiconductors and halides, the electrons' coupling lay within 20% of the value that follows from measurements in five (listed by Devreese, arXiv:cond-mat/0004497) and was half of it in CuCl (whose measured phonon we took from memory), and holes, edges of d or f bands and compounds of Pb, Bi or Po weren't tested."}, "notes": ["Masses are in electron masses, at the polar phonons' energy from each band edge, and α is the Fröhlich coupling. The model leaves out short-range forces, which can trap a carrier whatever its α.", "Here k is in the reciprocal vectors of the cell that is given.", "The remaining notes are on the crystal's structure and ground state.", "In a wide-gap oxide of Ti, V, Nb, Ta, Mo or W, the gap in r²SCAN is typically 0 to 15% below the measured edge of absorption, by our tests."], "structure": {"cell": {"a": 9.654, "b": 5.036, "c": 8.002, "beta": 93.01}, "sites": [["Cs", "2e", 0, 0.0602, 0.25], ["Y", "2f", 0.5, -0.0013, 0.25], ["Mo", "4g", 0.3064, 0.4783, 0.4874], ["O", "4g", 0.1421, 0.3883, 0.9746], ["O", "4g", 0.3161, 0.26, 0.3137], ["O", "4g", 0.3157, 0.2632, 0.6637], ["O", "4g", 0.434, 0.2503, 0.9959]], "relaxed_in": "r²SCAN", "starting_structure": "a calculated one from the Materials Project"}, "values": {"electron_frohlich_coupling": 7.23, "electron_polaron_binding_meV": null, "electron_polaron_mass_m_e": null, "hole_frohlich_coupling": 7.58, "hole_polaron_binding_meV": null, "hole_polaron_mass_m_e": null, "mean_longitudinal_polar_phonon_meV": 40}, "ground_state": {"method": "r²SCAN", "program": "dft", "energy_above_hull_meV_per_atom": 0, "magnetic_order": "none"}, "notes_on_the_results": {"notes": ["ε∞ is 3.43 and ε₀ is 10.4, and 1/ε∞ − 1/ε₀, as a mean over directions, is 0.194. The longitudinal polar modes that screen most lie between 10 and 116 meV. One mean stands for them only roughly.", "Electrons, at the zone-boundary point k = (0.5, 0, 0): the conductivity mass is 3.0, and α uses ⟨√m⟩² = 3.3. Summed over the polar modes, α is 7.23, and with a mean phonon of 39 meV the length √(ħ/2mω) is 5.5 Å. The polaron is bound by 328 meV, and its mass is 70. With the band's anisotropy, the coupling adds to the polaron's mass, to first order, as α = 8.36 would in a round band. By direction and band, the masses run from about 2.1 to 15 or more, so one mass stands for them only roughly. The polaron's binding and mass count as no value, since so strongly coupled a carrier may well trap itself and hop, which a large polaron's model doesn't describe. Another valley at a point near k = (0.02, 0.45, −0.3), 0.10 eV further from the gap, is left out. At Γ the conduction bands are within 0.03 eV of this edge, which a parabola with that conductivity mass wouldn't be, so the electrons' values are rough.", "Holes, at Γ: the conductivity mass is 3.7, and α uses ⟨√m⟩² = 3.6. Summed over the polar modes, α is 7.58, and with a mean phonon of 39 meV the length √(ħ/2mω) is 5.2 Å. The polaron is bound by 349 meV, and its mass is 150. With the band's anisotropy, the coupling adds to the polaron's mass, to first order, as α = 9.77 would in a round band. By direction and band, the masses run from about 1.4 to 12 or more, so one mass stands for them only roughly. The polaron's binding and mass count as no value, since so strongly coupled a carrier may well trap itself and hop, which a large polaron's model doesn't describe.", "Each band within 0.12 eV of an edge is calculated out to 0.4 Å⁻¹ from it, and interpolated smoothly between the calculated directions. The conductivity mass is from the carriers' mean squared speed in those bands, by Boltzmann's weights. Their kT is set to two fifths of the phonons' energy, so that a parabolic band's current would be carried at that energy.", "For the coupling and the range of masses, a band is taken as a parabola in each direction, which understates α and the polaron's mass where it flattens further out. Where it doesn't reach the phonons' energy, the parabola is fitted where it comes nearest to that, and is rough. In the coupling, a split-off band counts by its Boltzmann factor at 300 K, or is left out if it's over 0.04 eV away and flat in some direction. A polaron's mass is the conductivity mass times the factor that Feynman's whole solution gives for the ellipsoid that best fits its band."]}, "run_times": {"this_property": ["r²SCAN DFPT Γ-point phonons, permittivity and Born charges with their ground state (24 atoms, 24 k-points, further k-points of its own for the field's response): 58 s on 16 vCPUs (AMD EPYC).", "r²SCAN single point with band energies, 4 runs (24 atoms, 24 k-points): from 7 s (bands at 15 k-points) to 21 s (bands at 105 k-points) on 16 vCPUs (AMD EPYC), summing to 57 s.", "r²SCAN single point with band energies (24 atoms, 24 k-points, bands at 10 k-points): 16 s on 4 vCPUs (AMD EPYC).", "Together these used 32 vCPU-minutes."]}}